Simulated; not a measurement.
{"formula": "La3Ag4Au4", "space_group": "Immm", "property": "Mössbauer parameters", "of": {"nucleus": "197Au"}, "method": {"name": "r²SCAN", "program": "dft", "known_error": "Those of linear gold(I) were 11 to 38% too small, and those of square-planar gold(III) up to 1.9 mm/s off, most of all where the measured one is near zero."}, "notes": ["Spin–orbit coupling is left out, which can move the gradients at and beside Au. In our tests it moved some heavy elements' by next to nothing, and Bi's in Bi₂Se₃ by over half.", "Where the asymmetry is near 1, the signs and Vzz's axis say little.", "The line was fitted to shifts from −1.47 to +2.45 mm/s, so one outside that range may be further off."], "structure": {"cell": {"a": 3.833, "b": 4.442, "c": 30.377}, "sites": [["La", "2a", 0, 0, 0], ["La", "4j", 0.5, 0, 0.3553], ["Ag", "4i", 0, 0, 0.255], ["Ag", "4j", 0.5, 0, 0.0968], ["Au", "4i", 0, 0, 0.454], ["Au", "4j", 0.5, 0, 0.1868]], "relaxed_in": "r²SCAN", "starting_structure": "a calculated one from the Alexandria database"}, "values": {"sites": {"Au1": {"isomer_shift_mm_per_s": null, "quadrupole_splitting_mm_per_s": 3.77, "Vzz_1e21_V_per_m2": 31.3, "asymmetry": 0.93, "Vzz_axis": "along a"}, "Au2": {"isomer_shift_mm_per_s": null, "quadrupole_splitting_mm_per_s": -2.56, "Vzz_1e21_V_per_m2": -23.3, "asymmetry": 0.46, "Vzz_axis": "along c (towards a neighbouring Ag)"}}}, "ground_state": {"method": "r²SCAN", "program": "dft", "energy_above_hull_meV_per_atom": 36, "magnetic_order": "none"}, "notes_on_the_results": {"notes": ["The parameters are for atoms at rest. Velocities are for the γ ray of 77.3 keV. The splitting has the sign of eQVzz, for the ground level's tabulated quadrupole moment Q of +547 mb (Stone, IAEA, INDC(NDS)-0833, 2021). A site's number counts its element's sites in the structure's order.", "At Au1 the isomer shift comes out as +5.35 mm/s.", "At Au2 the isomer shift comes out as +5.58 mm/s.", "By Löwdin's projections in the DFT code, Au1's d orbitals hold 9.66 electrons, and dxy + dx²−y² − (dxz + dyz)/2 − dz² is −0.02, with z along the axis of Vzz; Au2's d orbitals hold 9.66 electrons, and dxy + dx²−y² − (dxz + dyz)/2 − dz² is −0.02, with z along the axis of Vzz. These counts move charge from anions to cations, so they compare only between sites with like neighbours, and to about 0.03 electron. A positive imbalance makes Vzz more positive, but uneven p orbitals, which aren't counted, often outweigh it.", "The isomer shift is against a source in Pt, from the density at the nucleus by a straight line that is fitted to the measured shifts of 12 sites. It misses those by nearly a fifth of their range, so the shift isn't given as a value."]}, "run_times": {"this_property": ["r²SCAN single point with electric field gradients (11 atoms, 784 k-points): 1.9 min on 4 vCPUs (Intel Xeon).", "r²SCAN single point with electric field gradients on a coarser k-mesh as a check (11 atoms, 400 k-points): 32 s on 4 vCPUs (Intel Xeon).", "r²SCAN single point (11 atoms, 400 k-points): 25 s on 16 vCPUs (Intel Xeon).", "Together these used 17 vCPU-minutes."]}}